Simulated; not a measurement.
{"formula": "TmPt2", "space_group": "Fd-3m", "property": "relaxed structure and ground state", "method": {"name": "BLYP", "program": "our DFT code", "in_general": "The crystal is relaxed with density functional theory in our DFT code, a plane-wave PAW code, using BLYP, a GGA functional, with spin. DFT starts from a learned potential's guess (PET-MAD or PET-OMat) where that lies near the starting structure, and from the starting structure too where the guess goes far. A few collinear magnetic orders are tried wherever a moment survives, and the relaxation keeps the starting symmetry unless such an order lowers it. All this is at 0 K, for perfectly ordered crystals, without zero-point energy, spin–orbit coupling, a Hubbard U or long-range dispersion forces.", "caveats": ["Holding 4f in the core can leave false steps in formation energy against La and Lu, which keep it in the valence. We haven't measured them in BLYP. A frozen 4f shell overstates the lanthanides' contraction. In our r²SCAN tests against measured cells, insulators' volumes were typically 2% too large with Pr or Nd and 1 to 2% too small with Dy to Tm, against 0.5% too large with Y, La or Lu.", "Our PAW files hold the 4f electrons of Tm in the core, as those of a trivalent ion, so its 4f moments and levels are left out unless a method treats that shell by name."]}, "notes": ["Tm is calculated as trivalent, with its 4f electrons held in the core, so their moment and levels are left out. Its PAW file is pslibrary's, regenerated by Quantum ESPRESSO 7.5's atomic code with an added f projector that was set by agreement with VASP.", "Holding 4f in the core can leave false steps in formation energy against La and Lu, which keep it in the valence. We haven't measured them in BLYP. A frozen 4f shell overstates the lanthanides' contraction. In our r²SCAN tests against measured cells, insulators' volumes were typically 2% too large with Pr or Nd and 1 to 2% too small with Dy to Tm, against 0.5% too large with Y, La or Lu."], "values": {"volume_Å3_per_atom": 19.55, "density_g_per_cm3": 15.83, "formation_energy_eV_per_atom": -1.134, "band_gap_eV": 0.0, "magnetic_order_without_4f_moments": "none"}, "structure": {"origin_choice": 2, "cell": {"a": 7.771}, "sites": [["Tm", "8a", 0.125, 0.125, 0.125], ["Pt", "16d", 0.5, 0.5, 0.5]], "relaxed_in": "BLYP", "starting_structure": "a measured one from the Crystallography Open Database", "before_relaxation": {"space_group": "Fd-3m", "origin_choice": 2, "cell": {"a": 7.556}, "sites": [["Tm", "8a", 0.125, 0.125, 0.125], ["Pt", "16d", 0.5, 0.5, 0.5]]}}, "measured": ["Measured at an unlisted temperature: a = 7.556 Å (Moriarty et al., Acta Crystallographica 21, 840, 1966; COD 2310232). The relaxed volume is 8.8% larger."], "notes_on_the_results": {"notes": ["Relaxed TmPt₂: space group Fd-3m, 6 atoms in the primitive cell, 19.55 Å³ per atom, 15.83 g/cm³", "Neighbours: Tm has 12 Pt at 3.22 Å and 4 Tm at 3.36 Å. Pt has 6 Pt at 2.75 Å and 6 Tm at 3.22 Å [icosahedron].", "Formation energy: −1.134 eV per atom, from hcp Tm (space group P6_3/mmc) and fcc Pt (space group Fm-3m).", "Magnetism: no moments. No lower state came from starting with parallel spins. Tm's 4f moment is left out, since its 4f electrons are held in the core.", "Band gap (BLYP): none, so it is a metal. The density of states at the Fermi level, averaged over about 0.1 eV, is 0.66 per eV per atom."]}, "run_times": {"this_calculation": ["Our DFT code, BLYP single point, 5 runs (6 atoms): from 4 s (7×7×7 k-mesh, light settings) to 10 s (7×7×7 k-mesh, spin-polarised, light settings) on 4 vCPUs (Intel Xeon), summing to 32 s.", "Our DFT code, BLYP relaxation (6 atoms, 7×7×7 k-mesh, 7 steps): 24 s on 4 vCPUs (Intel Xeon).", "Our DFT code, BLYP single point with band energies (6 atoms, 7×7×7 k-mesh, bands at 72 k-points): 11 s on 4 vCPUs (Intel Xeon).", "Together these used 4.5 vCPU-minutes."]}}